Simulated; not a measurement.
{"formula": "Sr3Ga2O6", "space_group": "I4/mmm", "property": "point defect", "of": {"defect": "La on Sr's site", "site": ["Sr", "2a", 0, 0, 0]}, "method": {"name": "HSE06 supercell at one k-point, with the atoms held where r²SCAN left them after a search in PBEsol, and corrected for its size", "program": "VASP 6.6.1, with our DFT code for the band gap and the permittivities, and pydefect 0.10.1 for the correction", "known_error": "Twenty donors' levels were 0.13 eV from measured ones on average, but the eight deeper than 0.1 eV were 0.3 off and the worst 1.2."}, "notes": ["Only the nearest neighbours are listed, so longer bonds may be left out.", "The remaining notes are on the crystal's structure and ground state.", "The gap in r²SCAN is typically 20 to 30% too narrow, by our tests."], "caution": "Some of these results are doubtful; see the notes after them.", "values": {"host_band_gap_eV": 2.85, "stable_charges": [1, 0], "transition_levels": [{"charges": "+1/0", "above_valence_band_eV": 2.83, "below_conduction_band_eV": 0.02, "kind": "shallow donor"}]}, "structure": {"cell": {"a": 3.851, "c": 20.169}, "sites": [["Sr", "2a", 0, 0, 0], ["Sr", "4e", 0, 0, 0.1816], ["Ga", "4e", 0, 0, 0.3962], ["O", "4e", 0, 0, 0.3037], ["O", "8g", 0, 0.5, 0.0845]], "relaxed_in": "r²SCAN", "starting_structure": "a calculated one from the Open Quantum Materials Database"}, "ground_state": {"method": "r²SCAN", "program": "our DFT code", "energy_above_hull_meV_per_atom": 16, "magnetic_order": "none"}, "notes_on_the_results": {"notes": ["Charges from +1 to −1 were calculated, in a supercell of 99 atoms whose images lie 11.6 Å apart. There, at one mean-value k-point, away from Γ, VASP relaxed ten defect structures with PBEsol, and then, with r²SCAN, the best at each charge that the defect held. A relaxation stops, often at its first step in the second functional, once it is predicted to gain under 4 meV more in the first or 8 meV in the second, and that gain is counted. One that runs out of steps may have up to 50 meV left. The size correction (after Kumagai and Oba) uses a static permittivity of 11.2 to 17.3 by axis. Of two sites it is on the one that is lowest at a charge of +1, by 0.26 eV in PBEsol. Its other charges were started only there, and on another site its levels may differ.", "VASP then ran HSE06 on two of the defect's structures and on the perfect cell, with the atoms held. Those are the states that were stable in r²SCAN or might become so, with any other spin that lay lowest in PBEsol but that neither of the two could hold, and the hybrid hasn't tested any other charge. The valence-band top is the perfect cell's highest level, moved by r²SCAN's step from its k-point to the true top, and the gap of 2.8 eV is HSE06's by our DFT code.", "As the Fermi level rises through the gap, the defect's charge goes from +1 to 0. (+1/0) is shallow: no deeper state of its electron was found, and a hydrogen-like model with a calculated band mass of 0.39 free-electron masses binds it by roughly 0.024 eV. No negative state was found to be stable in the gap.", "Counting from the valence-band top, the study from r²SCAN's energies, in the same gap, has (+1/0) shallow, about 0.024 eV from the conduction-band bottom by a hydrogen-like model.", "At a charge of +1, it has 8 O at 2.50 Å, where Sr had 8 O at 2.57 Å.", "In HSE06 some of the charge is in a band at a charge of 0, so that state is left out.", "Where La has a partly filled d or f shell, its levels are less sure, since its structures and spins come from semilocal functionals, and a hybrid too can misplace such a shell. At a charge of −1 the extra electrons spread widely from each of the search's usual starting structures that settled in PBEsol, whose conduction band lies too low. So three distorted starting structures were relaxed again at a k-point where that band lies 0.78 eV higher. None gave a settled structure with those electrons localised in the gap. A DX centre isn't ruled out.", "These further numbers aren't settled. A state at a charge of 0 isn't counted, since some of the charge is in a band. If it is counted, then by HSE06's own states, at +1 and 0, (+1/0) lies 0.11 eV inside the conduction band. The energy of so spread an electron depends on the cell. At its one k-point, the perfect crystal's lowest empty level lies 0.38 eV above the conduction-band bottom, and the electron gains up to 0.10 eV by exchange with itself.", "A shallow level's depth isn't the hybrid's own, since the model takes its mass and permittivity from the study in r²SCAN. HSE06 often makes so wide a gap too narrow, by a few tenths of an eV or, in the widest, by over 2 eV, so levels may lie further from one edge or both than is given, and one just inside the true gap may be missed."]}, "run_times": {"this_property": ["Our DFT code, r²SCAN single point (11 atoms, 72 k-points): 7 s on 4 vCPUs (AMD EPYC).", "Our DFT code, HSE06 single point with band energies (11 atoms, 72 k-points, bands at 1 k-point): 27 s on 16 vCPUs (AMD EPYC).", "Our DFT code, r²SCAN single point with band energies (11 atoms, 144 k-points, bands at 4 k-points): 6 s on 4 vCPUs (AMD EPYC).", "Our DFT code, r²SCAN DFPT Γ-point phonons, permittivity and Born charges with their ground state (11 atoms, 100 k-points, further k-points of its own for the field's response): 22 s on 16 vCPUs (AMD EPYC).", "pydefect, finite-size charge corrections, 10 runs: 2 to 4 s each on 4 vCPUs, summing to 23 s.", "Its runs, timed or not, include those on the perfect crystal, and the semilocal search for the defect's structures."]}}